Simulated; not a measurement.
{"formula": "C10H14N8O4S2", "space_group": "P2_1/c", "property": "refractive index and optical absorption", "method": {"name": "r²SCAN+rVV10 by independent particles, moved to HSE06's gap, without excitons, local fields, phonons or spin–orbit coupling", "program": "dft", "known_error": "In our tests on three crystals of molecules or rare-gas atoms the refractive index was 6 to 9% too high, partly because their relaxed cells are denser than the measured ones."}, "notes": ["The onsets rest on HSE06's gap, which is too narrow in such crystals, and leave out excitons, which lower a real edge and so take back much of that error, or reverse it. In our two tests, that gap lay 0.3 and 0.4 eV above the measured edge of absorption.", "Coordinates of k are in the reciprocal axes of the conventional cell.", "The remaining notes are on the crystal's structure and ground state.", "In a crystal of molecules, the gap in r²SCAN+rVV10 was typically 35 to 45% narrower than by G₀W₀ in our tests."], "values": {"refractive_index_at_long_wavelengths": 1.73, "electronic_permittivity": 2.99, "refractive_index_at_589_nm": 1.76, "refractive_index_at_589_nm_by_polarisation": {"at 40° from a": 1.73, "along b": 1.75, "at 43° from c": 1.79}, "birefringence_at_long_wavelengths": 0.052, "birefringence_at_589_nm": 0.054, "abbe_number": 38, "onset_of_direct_absorption_at_1_per_μm_eV": 5.07, "onset_above_band_gap_eV": 0.08, "onset_of_direct_absorption_at_10_per_μm_eV": 5.25, "direct_absorption_at_589_nm_per_μm": 0, "efficiency_of_an_ideal_solar_cell_0.5_μm_thick_by_direct_absorption_percent": 0.0}, "structure": {"cell": {"a": 6.108, "b": 11.164, "c": 10.744, "beta": 93.08}, "sites": [["C", "4e", 0.0303, 0.2206, 0.4942], ["C", "4e", 0.2488, 0.5987, 0.0081], ["C", "4e", 0.3207, 0.0551, 0.1563], ["C", "4e", 0.3888, 0.1596, 0.0785], ["C", "4e", 0.4537, 0.5379, 0.0511], ["H", "4e", 0.0957, 0.7135, 0.2518], ["H", "4e", 0.1479, 0.0076, 0.2939], ["H", "4e", 0.2748, 0.6925, 0.6913], ["H", "4e", 0.3835, 0.2433, 0.1304], ["H", "4e", 0.4209, 0.0169, 0.6326], ["H", "4e", 0.429, 0.1065, 0.4163], ["H", "4e", 0.4495, 0.6417, 0.4546], ["O", "4e", 0.1641, 0.0787, 0.2316], ["O", "4e", 0.4067, 0.5434, 0.6483], ["N", "4e", 0.0445, 0.1614, 0.5999], ["N", "4e", 0.1339, 0.5847, 0.9023], ["N", "4e", 0.151, 0.6839, 0.0765], ["N", "4e", 0.2246, 0.7201, 0.1957], ["S", "4e", 0.2074, 0.1726, 0.9388]], "relaxed_in": "r²SCAN+rVV10", "starting_structure": "a measured one from the Crystallography Open Database"}, "ground_state": {"method": "r²SCAN+rVV10", "program": "dft", "energy_above_hull_meV_per_atom": 243, "magnetic_order": "none"}, "notes_on_the_results": {"notes": ["Every transition is moved up by 0.99 eV, which makes the least direct gap 4.99 eV, as in HSE06. That is also its band gap.", "The transition across r²SCAN+rVV10's least direct gap, at the zone-boundary point k = (0.5, 0, 0), is forbidden or nearly so: its Kane energy 2|p|²/m is under 0.01 eV. The first transition at that point whose mean Kane energy is 1 eV or more lies 0.75 eV higher.", "Some polarisation reaches 1 per μm at 5.06 eV, and at 5.19 eV all of them do, a spread of 0.13 eV. The first polarisation lies along b and the last at 7° from c, 90° apart.", "Up to 12 eV, the mean ε₂, smoothed by 0.1 eV, has peaks of 0.70 at 5.3 eV, 3.4 at 6.2 eV, 2.2 at 7.5 eV and 3.5 at 8.5 eV.", "The remaining notes are on the crystal's structure and ground state.", "Its volume ends 6% smaller than in the measured structure from which it began. The calculation leaves out thermal and zero-point expansion."]}, "run_times": {"this_property": ["HSE06 single point with band energies (76 atoms, 12 k-points, bands at 7 k-points): 41 s on 32 vCPUs (Intel Xeon).", "r²SCAN+rVV10 single point with independent-particle optics (76 atoms, 24 k-points, 12-point k-mesh for the optics, 310 bands, k·p interpolation between the k-points): 70 s on 16 vCPUs (Intel Xeon).", "r²SCAN+rVV10 single point with independent-particle optics (76 atoms, 24 k-points, 1 k-point for the optics, 113 empty bands): 66 s on 16 vCPUs (Intel Xeon).", "Together these used 58 vCPU-minutes."]}}